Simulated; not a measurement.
{"formula": "C4H8BNaO4", "space_group": "C2/c", "property": "orbital make-up of the electronic states", "method": {"name": "r²SCAN+rVV10, with Löwdin's projections of the states", "program": "our DFT code", "known_error": "In our tests on 61 crystals, our DFT code and VASP agreed within 0.05 eV on a centre and 1 point on a share nine times in ten, but another choice of orbitals often changes a share by 10 to 60% of itself, and typically moves a centre by 0.1 eV, or by 0.3 for an early metal's d and 0.7 for a metal's p."}, "notes": ["Our DFT code projects the states on free atoms' orbitals, made orthogonal by Löwdin's method, and our own script averages over energy, so counts and shares are approximate.", "A shell's centre is the mean energy of the middle 80% of its filled states, over all its element's atoms, and its marks are the means around their 10% and 90% points. Its count includes its share of the bonds, so a formally empty shell has one too.", "Energies are from the valence-band top, and states are counted down to −12 eV. A shell may have gaps between its marks, so its centre is a mean and needn't be a level. Weight in a distant band can pull a mark far out, and the centre too.", "The shares of the highest filled and the lowest empty state are means over any states that are degenerate with them. Those within 0.3 eV can differ, since a flatter band nearby can outweigh that state.", "The remaining notes are on the crystal's structure and ground state.", "The gap in r²SCAN+rVV10 is typically 20 to 30% too narrow, by our tests."], "caution": "Some of these results are doubtful; see the notes after them.", "values": {"filled_shells": {"H 1s": {"electrons_per_atom": 0.7, "centre_eV": -5.14, "lower_mark_eV": -9.9, "upper_mark_eV": -1.1}, "B 2p": {"electrons_per_atom": 1.1, "centre_eV": -5.94, "lower_mark_eV": -10.3, "upper_mark_eV": -2.3}, "C 2p": {"electrons_per_atom": 2.7, "centre_eV": -5.33, "lower_mark_eV": -8.1, "upper_mark_eV": -2.0}, "O 2p": {"electrons_per_atom": 4.7, "centre_eV": -3.48, "lower_mark_eV": -7.9, "upper_mark_eV": -0.8}}, "shares_within_0.3_eV_of_the_valence_band_top_percent": {"O 2p": 74, "H 1s": 15, "C 2p": 9, "the rest": 2}, "shares_within_0.3_eV_of_the_conduction_band_bottom_percent": {"H 1s": 26, "C 2p": 20, "O 2p": 1, "B 2p": 1, "the rest": 52}, "shares_of_the_highest_filled_state_percent": {"O 2p": 73, "H 1s": 15, "C 2p": 10, "the rest": 2}, "shares_of_the_lowest_empty_state_percent": {"H 1s": 26, "C 2p": 19, "B 2p": 1, "O 2p": 1, "the rest": 53}}, "structure": {"cell": {"a": 7.892, "b": 14.244, "c": 5.694, "beta": 104.48}, "sites": [["Na", "4e", 0, 0.0821, 0.25], ["H", "8f", 0.1009, 0.4041, 0.9444], ["H", "8f", 0.1439, 0.3209, 0.4002], ["H", "8f", 0.1512, 0.4722, 0.215], ["H", "8f", 0.1975, 0.2621, 0.1554], ["B", "4e", 0, 0.8806, 0.25], ["C", "8f", 0.1964, 0.4145, 0.1186], ["C", "8f", 0.2254, 0.3247, 0.2712], ["O", "8f", 0.0954, 0.1719, 0.603], ["O", "8f", 0.1366, 0.0633, 0.9192]], "relaxed_in": "r²SCAN+rVV10", "starting_structure": "a measured one from the Crystallography Open Database"}, "ground_state": {"method": "r²SCAN+rVV10", "program": "our DFT code", "energy_above_hull_meV_per_atom": 188, "magnetic_order": "none"}, "notes_on_the_results": {"notes": ["What a shell has below the lowest energy that is counted, as in the 2s bands of N, O and F, is left out, so its count can be short. That limit may run through a band here, so the marks and centres of B 2p may depend on it.", "The rest of the states lies in shells that aren't named, such as most elements' outer s, or in no orbital, as between the atoms. At the conduction-band bottom it is so large that the named shells are a poor description. Most metals' empty p shells aren't projected on, so their neighbours' counts and shares take in part of that weight."]}, "run_times": {"this_property": ["Our DFT code, r²SCAN+rVV10 single point with density of states (36 atoms, 80 k-points, 810-point k-mesh for the density of states): 39 s on 16 vCPUs (AMD EPYC)."]}}